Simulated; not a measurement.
{"formula": "La3PSe2", "space_group": "C2/c", "property": "relaxed structure and formation energy", "method": {"name": "r²SCAN+rVV10", "program": "dft"}, "notes": ["A learned potential took the relaxation's first steps, and DFT finished it. No distortion of lower symmetry was looked for, except any that an order of spins or orbitals brings, so the crystal may be unstable against one.", "The hull is built from a list of measured and predicted phases of these elements, in the same method. Most of those were relaxed by a learned potential and then loosely by DFT, which in a few left the potential's cell as it was.", "The states at the Fermi level are averaged over about 0.1 eV.", "A label such as La1 counts that element's sites, in the structure's order.", "The formation energy is relative to double hcp La, black P (measured enthalpies usually start from red P or else from white P, which lies higher) and trigonal Se."], "values": {"formation_energy_eV_per_atom": -2.181, "energy_above_hull_meV_per_atom": 6, "cohesive_energy_eV_per_atom": 5.79, "band_gap_eV": 0.0, "states_at_fermi_level_per_eV_per_atom": 0.41, "unenhanced_sommerfeld_coefficient_mJ_per_K2_per_mol_of_atoms": 0.98, "density_g_per_cm3": 6.0, "volume_Å3_per_atom": 27.92, "magnetic_order": "none", "dimensions_of_bonding": 3, "is_polar": false, "nearest_neighbours_Å": {"La–P": 2.95, "La–Se": 3.03}, "neighbours": {"La1": "2 P at 3.01 Å and 4 Se (2 at 3.03 and 2 at 3.04 Å) [LaP₂Se₄ octahedron]", "La2": "2 P at 2.95 and 2.96 Å and 4 Se at 3.04 to 3.13 Å [LaP₂Se₄ octahedron, angles 87 to 94°]", "P": "6 La (2 at 2.95, 2 at 2.96 and 2 at 3.01 Å)", "Se1": "6 La (2 at 3.04, 2 at 3.06 and 2 at 3.10 Å)", "Se2": "6 La (2 at 3.03, 2 at 3.04 and 2 at 3.13 Å)"}, "lowest_mixture_of_other_formulas": [{"formula": "La8P3Se5", "space_group": "R-3m", "share_of_atoms": 0.8, "formation_energy_eV_per_atom": -2.171, "structure_is_by_analogy": true}, {"formula": "La6PSe5", "space_group": "C2/m", "share_of_atoms": 0.2, "formation_energy_eV_per_atom": -2.236, "structure_is_from": "Alexandria"}], "energy_above_that_mixture_meV_per_atom": 3}, "structure": {"cell": {"a": 7.451, "b": 12.861, "c": 7.419, "beta": 109.53}, "sites": [["La", "4c", 0.25, 0.25, 0], ["La", "8f", 0.2351, 0.0786, 0.4998], ["P", "4e", 0, 0.9145, 0.25], ["Se", "4e", 0, 0.2527, 0.25], ["Se", "4e", 0, 0.5831, 0.25]], "relaxed_in": "r²SCAN+rVV10", "before_relaxation": {"source": "a calculated one from the Alexandria database", "space_group": "C2/c", "cell": {"a": 7.475, "b": 12.896, "c": 7.437, "beta": 109.49}, "sites": [["La", "4c", 0.25, 0.25, 0], ["La", "8f", 0.2344, 0.0782, 0.4998], ["P", "4e", 0, 0.9144, 0.25], ["Se", "4e", 0, 0.2528, 0.25], ["Se", "4e", 0, 0.5831, 0.25]]}}, "notes_on_the_results": {"notes": ["Through its 2 P and 4 Se, each La shares edges with 12 La, and corners with 6 La (La–P/Se–La 176 to 179°).", "The crystal lies 6 meV per atom above another structure of this formula, one built by analogy with a form of La₃PTe₂, in space group C2/m. That structure has a formation energy of −2.187 eV per atom and 28.0 Å³ per atom, and is listed with 12 atoms in its primitive cell. On its own mesh of k-points, that structure's gap is zero in r²SCAN+rVV10.", "No lower state came from starting with parallel spins."], "on_the_method": {"known_error": "On compounds with a large volume per atom in our tests, it missed measured formation enthalpies by 0.06 eV per atom and volumes by 1.7% on average. Its competing phases and elements may have used any of our builds. Put on one zero, their energies agreed within 0.13 meV per atom in nine of ten, but about one magnetic run in fifty ended in another state."}}, "run_times": {"relaxation_and_ground_state": ["The learned potential PET-MAD, first guess at the structure, which DFT may not use (12 atoms): 14 s on 4 vCPUs (AMD EPYC).", "r²SCAN+rVV10 single point (12 atoms, 3×3×3 k-mesh, spin-polarised): 38 s on 4 vCPUs (Intel Xeon).", "r²SCAN+rVV10 single point, 4 runs (12 atoms): from 6 s (96 k-points, light settings) to 15 s (96 k-points, spin-polarised, light settings) on 16 vCPUs, summing to 44 s.", "r²SCAN+rVV10 relaxation (12 atoms, 5×5×5 k-mesh, 4 steps): 11 s on 16 vCPUs (AMD EPYC).", "r²SCAN+rVV10 single point with band energies (12 atoms, 135 k-points, bands at 211 k-points): 34 s on 16 vCPUs (Intel Xeon).", "Together these used 27 vCPU-minutes."]}}